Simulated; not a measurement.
{"formula": "Cd3BeS4", "space_group": "P-43m", "property": "point defect", "of": {"defect": "interstitial Cd"}, "method": {"name": "DD-RSH-CAM supercell at one k-point, with the atoms held where r²SCAN left them after a search in PBEsol, and corrected for its size", "program": "VASP 6.6.1, with our DFT code for the band gap and the permittivities, and pydefect 0.10.1 for the correction"}, "notes": ["Only its likeliest places were calculated, so a lower one may have been missed. Only the nearest neighbours are listed, so longer bonds may be left out.", "The remaining notes are on the crystal's structure and ground state.", "The gap in r²SCAN is typically 20 to 30% too narrow, by our tests."], "caution": "Some of these results are doubtful; see the notes after them.", "values": {"host_band_gap_eV": 3.29, "stable_charges": null, "transition_levels": [{"charges": "+2/0", "above_valence_band_eV": null, "below_conduction_band_eV": null}]}, "structure": {"cell": {"a": 5.616}, "sites": [["Cd", "3c", 0, 0.5, 0.5], ["Be", "1a", 0, 0, 0], ["S", "4e", 0.2216, 0.2216, 0.2216]], "relaxed_in": "r²SCAN", "starting_structure": "a calculated one from the Alexandria database"}, "ground_state": {"method": "r²SCAN", "program": "our DFT code", "energy_above_hull_meV_per_atom": 51, "magnetic_order": "none"}, "notes_on_the_results": {"notes": ["Charges from +2 to −4 were calculated, in a supercell of 48 atoms whose images lie 9.7 Å apart. There, at one mean-value k-point, away from Γ, VASP relaxed 16 defect structures with PBEsol, and then, with r²SCAN, the best at each charge that the defect held. A relaxation stops, often at its first step in the second functional, once it is predicted to gain under 4 meV more in the first or 8 meV in the second, and that gain is counted. One that runs out of steps may have up to 50 meV left. The size correction (after Kumagai and Oba) uses a static permittivity of 9.0.", "VASP then ran DD-RSH-CAM on three of the defect's structures and on the perfect cell, with the atoms held. Those are the states that were stable in r²SCAN or might become so, and the hybrid hasn't tested any other charge. The valence-band top is the perfect cell's highest level, moved by r²SCAN's step from its k-point to the true top, and the gap of 3.3 eV is DD-RSH-CAM's by our DFT code. DD-RSH-CAM's share of exact exchange falls from 100% at short range to 18% at long range, which is the inverse of the crystal's electronic permittivity, and is half way between at 0.4 Å.", "As the Fermi level rises through the gap, the defect's charge seems to go from +2 to 0. (+2/0) isn't settled: at a charge of +1, the search for a trapped electron found only one that has at most a quarter of its orbital on any one atom, and whose depth this method can't give. Such a carrier can still be a small polaron that one atom shares with its neighbours. By r²SCAN or r²SCAN+rVV10, with the self-interaction taken out, most that we examined had over two thirds of their orbital on seven atoms. Whatever that state's energy, the charges +2 and 0 cross 2.47 eV above the valence-band top and 0.82 eV below the conduction-band bottom. The charge of 0 may not be stable at all, since the state at a charge of +1 may lie lower. No negative state was found to be stable in the gap.", "Counting from the valence-band top, the study from r²SCAN's energies, in HSE06's gap of 2.8 eV, has (+2/0) unsettled at 1.95 eV.", "At a charge of +2, it has 4 S at 2.48 Å and 2 Be at 2.94 Å. At a charge of 0, it has 6 Cd at 2.84 to 2.90 Å and 4 S at 2.91 Å."], "on_the_method": {"known_error": "This sort of defect wasn't checked systematically, but donors' levels deeper than 0.1 eV were 0.4 eV from measured ones on average, and anion vacancies' 0.2 eV."}}, "run_times": {"this_property": ["Our DFT code, r²SCAN DFPT permittivity and Born charges with their ground state (8 atoms, 5×5×5 k-mesh, further k-points of its own for the field's response): 25 s on 4 vCPUs (AMD EPYC).", "Our DFT code, RPA@r²SCAN dielectric matrix at one q-point with its ground state (8 atoms, 4 k-points, 739 empty bands, 150 eV screening cutoff): 8 s on 16 vCPUs (AMD EPYC).", "Our DFT code, DD-RSH-CAM single point (8 atoms, 54 k-points): 11 s on 16 vCPUs (AMD EPYC).", "Our DFT code, DD-RSH-CAM's screened stand-in single point with band energies (8 atoms, 54 k-points, bands at 2 k-points): 26 s on 16 vCPUs (Intel Xeon).", "Our DFT code, r²SCAN single point (8 atoms, 54 k-points): 6 s on 4 vCPUs (AMD EPYC).", "Our DFT code, HSE06 single point with band energies (8 atoms, 54 k-points, bands at 2 k-points): 23 s on 16 vCPUs (AMD EPYC).", "Our DFT code, r²SCAN single point with band energies (8 atoms, 5×5×5 k-mesh, bands at 4 k-points): 6 s on 4 vCPUs (AMD EPYC).", "Our DFT code, r²SCAN DFPT Γ-point phonons, permittivity and Born charges with their ground state (8 atoms, 5×5×5 k-mesh, further k-points of its own for the field's response): 24 s on 16 vCPUs (AMD EPYC).", "pydefect, finite-size charge corrections, 26 runs: 2 to 3 s each on 4 vCPUs, summing to 58 s.", "Its runs, timed or not, include those on the perfect crystal, and the semilocal search for the defect's structures."]}}